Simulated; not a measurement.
{"formula": "GaSI", "space_group": "Pca2_1", "property": "Bader charges", "method": {"name": "r²SCAN+rVV10, with Bader's analysis of the density", "program": "our DFT code", "known_error": "In our tests on over 100 crystals, our DFT code's and VASP's mean charges of an element differed by 0.01 e in the median, and by about 0.3 e at most, in perchlorates, where our DFT code's match a calculation with all the electrons."}, "notes": ["A Bader charge is not an oxidation state: in a salt it's usually smaller, and in an alloy it also counts how the atoms share the space.", "Our own script averages the atoms' charges, and gives any maximum of the density on a bond between two like atoms of a non-metal or metalloid to those atoms.", "The values leave out spin–orbit coupling.", "The remaining notes are on the crystal's structure and ground state.", "The gap in r²SCAN+rVV10 is typically 20 to 30% too narrow, by our tests.", "With spin–orbit coupling a gap in r²SCAN+rVV10 is usually too narrow, so it needn't be nearer the real one than the gap without."], "caution": "The crystal's structure or ground state is in some doubt; see the notes after the results.", "values": {"mean_charges_e": {"Ga": 1.23, "S": -0.89, "I": -0.34}, "mean_basin_volumes_Å3": {"Ga": 13.2, "S": 28.5, "I": 49.2}}, "structure": {"cell": {"a": 6.447, "b": 9.297, "c": 6.065}, "sites": [["Ga", "4a", 0.0875, 0.1106, 0], ["S", "4a", 0.0706, 0.0974, 0.3824], ["I", "4a", 0.0307, 0.6482, 0.3782]], "relaxed_in": "r²SCAN+rVV10", "starting_structure": "a calculated one, made by putting other elements into a structure from the Materials Project or the Crystallography Open Database and relaxing it with the learned potential PET-OMat"}, "ground_state": {"method": "r²SCAN+rVV10", "program": "our DFT code", "energy_above_hull_meV_per_atom": 0, "magnetic_order": "none"}, "notes_on_the_results": {"notes": ["The remaining notes are on the crystal's structure and ground state.", "Learned potentials relaxed some other structures of this formula and put them higher, and DFT didn't calculate them, so one may still be lower."]}, "run_times": {"this_property": ["Our DFT code, r²SCAN+rVV10 single point with Bader charges (12 atoms, 96 k-points): 28 s on 4 vCPUs (AMD EPYC)."]}}